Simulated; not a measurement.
{"material": "amorphous SiO₂/largely crystalline HfO₂ with an oxide layer of 75% Ti and 25% Tb", "family": "dipole layers between amorphous silica and largely crystalline hafnia", "design": {"dopant": "Tb", "codopant": "Ti", "share": 75}, "added_cations_1e14_per_cm2": {"Tb": 1.81, "Ti": 5.44}, "method": "Learned potentials made this structure. NEP89 quenched the two films, and PET-MAD relaxed them, and then, with every mass set to 25 u, melted the middle of the stack at 5000 K, held it at 3200 K for 4.5 ps, cooled it to 1400 K in 9 ps and then to 100 K, and relaxed it. r²SCAN in our DFT code at 500 eV (PAW, Γ point, dipole correction) then relaxed it for up to 12 steps, towards 0.12 eV/Å. Atoms tagged 0 stayed where the potentials put them, and those tagged 2 moved as one body. The undoped stacks' and crystalline oxides' values were calculated beforehand in our DFT code, with the same PAW files. A threshold shift is the vacuum step of a blank, which is the same stack with a layer of HfO₂, less this stack's. The learned potential is poor for open 4f shells, so it melted Y in place of Tb, and only the DFT relaxation tells the two apart. There Tb is trivalent, with its 4f electrons held in the core, so their levels are left out of the gap.", "check_against_measurements": "This method missed its check: for six elements, differences between mean shifts were 0.32 V off, where 0.25 was allowed and predicting no change gives 0.44. That supports a large change's direction, and not its size. The other quantities are unchecked. No measured shift was compared for Tb. Measured with Ti alone, in other stacks: about +0.25 V for 1 nm of its oxide (Maeng et al., Applied Physics Letters 96, 082905, 2010).", "limits": "There is no silicon channel, gate metal or fixed charge, and the layer was put at the interface by hand. The potentials have no explicit long-range electrostatics. PET-MAD's energies favour large dipoles more than r²SCAN's do, so it probably exaggerates differences between layers. The slab's free faces can set its gap. The melt's height is fixed by an assumed volume for each oxide, which the added thickness mostly repeats.", "note": "This is one small glass. Its step scatters from glass to glass by 0.6 to 1.2 V, depending on the layer, so only the mean of many is a prediction. A state's shares are as our DFT code divides it among the atoms, and another division would give other shares.", "caution": "Some of these results are doubtful; see the notes after them.", "zero_of_the_shifts": "The blank only adds HfO₂ to HfO₂, which should shift nothing, yet its vacuum step lies 0.26 ± 0.05 V from that of the stack with no layer, for an unknown cause. So the zero of these shifts is unsure by about that much, and those from the blank were mostly more negative than the measured ones. This layer's mean shift is negative from the blank and positive from the stack with no layer, so the calculation doesn't show which way it moves a threshold.", "threshold_shift_of_all_cells_V": {"mean": -0.127, "standard_error": 0.06, "cells": 128, "mean_from_the_stack_with_no_layer": 0.138}, "r2SCAN": {"vacuum_step_hafnia_less_silica_eV": -2.316, "slab_gap_eV": 2.943, "highest_filled_state_shares": {"O": 0.95, "Si": 0.03, "Hf": 0.0, "Tb": 0.01, "Ti": 0.01}, "lowest_empty_state_shares": {"O": 0.21, "Si": 0.0, "Hf": 0.06, "Tb": 0.0, "Ti": 0.73}, "threshold_shift_V": 0.671, "largest_force_left_eV_per_angstrom": 0.091, "dopants": {"Tb": {"effective_coordination_number": 4.88, "oxygen_bond_angstrom": 2.24, "share_of_its_oxygens_on_Si": 0.6, "share_of_its_oxygens_on_Hf": 0.4}, "Ti": {"effective_coordination_number": 4.14, "oxygen_bond_angstrom": 1.85, "share_of_its_oxygens_on_Si": 0.23, "share_of_its_oxygens_on_Hf": 0.64}}, "Si_O_Si_bridges": 43, "oxygens_on_one_Si": 10, "O_O_bonds": 0}, "structure_from_the_learned_potentials": {"cell_angstrom": [10.5, 10.5, 29.0], "elements": "O O O O O O Si Si Si O O O Si O Si Si Si Si O O O O O Si O O O Si O O Si O O O Si O O O Si O O Si O O O O O Si Si O Si O O O O O Si O O Si O Si O Si Si Si O O Si O O O O Hf Hf O Hf Hf O O Hf O O O Hf O O O O O O O Hf O Hf O O O O O Hf Hf O O O Hf Hf Hf O Hf O Hf O O O Hf O Hf O O O O O Hf O O O O O Hf O O Hf O Hf O O O Hf O O Hf Hf O O O Tb Ti Ti O Ti O O O O O Tb O O O Ti Ti O Ti O O O", "tags": "11001100000011010001100001110101101101101100000100001011100001010101011112222112122221212122212121222122211211112112121221211112221211111111221211111111111111111111111", "positions_angstrom": [[0.716, 5.774, 11.968], [3.085, 6.166, 10.701], [2.245, 6.961, 5.872], [9.739, 0.756, 5.085], [5.118, 0.56, 10.322], [6.946, 9.244, 10.291], [4.377, 3.445, 6.653], [8.325, 4.834, 6.433], [2.793, 5.748, 6.8], [3.972, 4.904, 6.021], [1.731, 2.239, 8.723], [9.006, 8.667, 5.413], [6.244, 10.021, 13.816], [9.219, 1.527, 16.176], [6.05, 4.673, 8.661], [7.832, 10.301, 11.184], [5.438, 9.182, 6.489], [8.047, 7.608, 6.21], [8.058, 1.578, 6.856], [3.042, 3.008, 10.844], [4.384, 8.291, 10.134], [2.16, 9.079, 7.622], [0.265, 2.458, 6.662], [9.608, 6.411, 8.444], [4.755, 3.789, 8.213], [6.561, 3.445, 9.725], [2.628, 7.013, 13.302], [0.504, 10.247, 11.11], [3.973, 8.956, 5.814], [7.573, 1.292, 10.543], [6.451, 1.424, 6.733], [0.903, 1.331, 11.022], [3.645, 3.274, 15.6], [10.213, 9.863, 7.292], [10.137, 4.98, 11.035], [0.532, 3.836, 10.33], [1.187, 9.284, 5.215], [5.546, 6.006, 9.423], [3.799, 3.316, 12.25], [9.506, 5.06, 7.546], [9.521, 6.055, 9.983], [2.314, 5.985, 12.118], [5.422, 9.258, 8.132], [1.712, 4.614, 7.272], [3.032, 2.526, 6.539], [6.487, 8.022, 6.083], [5.645, 2.652, 6.021], [4.074, 6.783, 9.561], [9.346, 2.083, 5.996], [3.34, 6.514, 8.112], [2.411, 8.58, 6.086], [6.914, 4.845, 7.28], [4.52, 7.45, 15.281], [8.411, 7.38, 7.819], [0.843, 9.512, 9.709], [9.4, 10.055, 11.158], [1.559, 2.585, 10.281], [0.404, 7.352, 8.215], [8.251, 6.157, 5.496], [1.647, 2.975, 7.294], [6.047, 0.08, 5.93], [2.77, 2.15, 14.785], [5.942, 1.275, 8.266], [6.233, 1.769, 9.773], [10.173, 9.781, 5.671], [5.427, 9.512, 9.737], [8.738, 3.546, 5.512], [3.298, 2.147, 13.254], [0.667, 8.96, 8.236], [5.376, 3.65, 12.266], [1.302, 9.622, 12.318], [7.405, 10.199, 12.712], [9.72, 6.825, 15.728], [1.91, 4.394, 22.383], [8.907, 4.388, 22.389], [0.158, 0.252, 22.091], [0.163, 6.977, 23.484], [7.472, 2.203, 15.406], [5.598, 1.743, 19.861], [7.161, 5.503, 22.104], [0.785, 7.433, 16.782], [7.161, 0.254, 22.098], [5.412, 5.834, 23.915], [0.142, 2.974, 21.9], [3.659, 1.724, 23.484], [5.779, 7.34, 18.776], [1.908, 0.584, 23.901], [1.916, 4.062, 20.221], [5.406, 3.022, 23.868], [4.332, 5.262, 17.205], [1.918, 8.277, 23.847], [3.677, 8.226, 21.896], [0.154, 1.726, 23.483], [2.674, 8.245, 17.93], [3.668, 6.979, 23.483], [8.561, 6.848, 19.718], [8.914, 8.274, 23.861], [0.845, 6.263, 18.745], [1.914, 5.837, 23.907], [1.901, 3.024, 23.85], [5.413, 9.639, 22.379], [10.349, 7.537, 19.901], [8.91, 0.579, 23.909], [3.662, 0.254, 22.089], [5.418, 8.276, 23.859], [7.028, 3.189, 19.751], [5.699, 0.26, 18.351], [5.412, 4.388, 22.392], [6.269, 0.863, 14.718], [3.406, 2.062, 19.928], [4.836, 9.651, 13.194], [7.312, 8.387, 19.743], [5.404, 0.579, 23.907], [5.394, 9.39, 20.206], [1.776, 9.165, 20.261], [7.157, 1.725, 23.491], [3.57, 6.225, 19.464], [8.909, 9.638, 22.382], [3.625, 3.197, 18.373], [8.916, 5.832, 23.913], [3.667, 2.975, 21.902], [10.408, 8.652, 18.232], [3.665, 5.501, 22.099], [2.73, 10.037, 16.943], [3.622, 0.307, 18.801], [6.509, 4.26, 18.133], [6.158, 1.874, 17.195], [8.9, 3.022, 23.867], [7.155, 2.972, 21.906], [1.911, 9.643, 22.376], [9.111, 9.393, 20.301], [0.159, 5.5, 22.098], [3.597, 8.314, 19.659], [1.467, 1.469, 20.027], [0.196, 0.044, 19.182], [8.853, 4.054, 20.247], [1.105, 0.502, 17.516], [7.3, 9.644, 18.241], [2.358, 4.936, 18.266], [5.594, 4.494, 20.335], [0.157, 8.225, 21.898], [7.165, 6.979, 23.49], [0.087, 3.084, 19.773], [7.167, 8.223, 21.901], [4.871, 9.576, 16.939], [1.219, 2.628, 15.002], [2.836, 9.192, 13.672], [5.291, 5.632, 18.779], [5.893, 8.076, 16.156], [3.015, 4.656, 12.858], [5.151, 3.459, 16.826], [3.007, 0.621, 15.248], [7.538, 5.526, 13.776], [9.38, 1.566, 19.278], [0.684, 3.54, 17.859], [1.878, 5.74, 16.407], [3.492, 5.63, 14.973], [6.806, 8.871, 14.864], [8.809, 4.38, 11.684], [1.724, 8.764, 15.637], [10.391, 2.852, 16.252], [7.283, 4.109, 12.651], [7.017, 6.594, 16.464], [8.267, 5.772, 15.463], [9.029, 4.058, 15.884], [6.213, 3.858, 15.494], [7.871, 2.74, 13.543]]}, "structure_after_r2SCAN": {"cell_angstrom": [10.5, 10.5, 29.0], "elements": "O O O O O O Si Si Si O O O Si O Si Si Si Si O O O O O Si O O O Si O O Si O O O Si O O O Si O O Si O O O O O Si Si O Si O O O O O Si O O Si O Si O Si Si Si O O Si O O O O Hf Hf O Hf Hf O O Hf O O O Hf O O O O O O O Hf O Hf O O O O O Hf Hf O O O Hf Hf Hf O Hf O Hf O O O Hf O Hf O O O O O Hf O O O O O Hf O O Hf O Hf O O O Hf O O Hf Hf O O O Tb Ti Ti O Ti O O O O O Tb O O O Ti Ti O Ti O O O", "tags": "11001100000011010001100001110101101101101100000100001011100001010101011112222112122221212122212121222122211211112112121221211112221211111111221211111111111111111111111", "positions_angstrom": [[0.674, 5.624, 11.937], [3.072, 6.124, 10.736], [2.245, 6.961, 5.872], [9.739, 0.756, 5.085], [5.003, 0.571, 10.278], [6.824, 9.246, 10.363], [4.377, 3.445, 6.653], [8.325, 4.834, 6.433], [2.793, 5.748, 6.8], [3.972, 4.904, 6.021], [1.731, 2.239, 8.723], [9.006, 8.667, 5.413], [5.98, 9.966, 13.876], [8.864, 1.485, 16.296], [6.05, 4.673, 8.661], [7.675, 10.29, 11.292], [5.438, 9.182, 6.489], [8.047, 7.608, 6.21], [8.058, 1.578, 6.856], [2.854, 2.95, 10.934], [4.308, 8.279, 10.107], [2.16, 9.079, 7.622], [0.265, 2.458, 6.662], [9.608, 6.411, 8.444], [4.755, 3.789, 8.213], [6.524, 3.44, 9.748], [2.44, 6.916, 13.34], [0.346, 10.218, 11.125], [3.973, 8.956, 5.814], [7.428, 1.297, 10.674], [6.451, 1.424, 6.733], [0.735, 1.293, 10.993], [3.261, 3.147, 15.735], [10.213, 9.863, 7.292], [10.024, 4.906, 11.025], [0.345, 3.751, 10.256], [1.187, 9.284, 5.215], [5.523, 5.991, 9.442], [3.638, 3.186, 12.331], [9.506, 5.06, 7.546], [9.457, 6.018, 9.981], [2.258, 5.892, 12.12], [5.422, 9.258, 8.132], [1.712, 4.614, 7.272], [3.032, 2.526, 6.539], [6.487, 8.022, 6.083], [5.645, 2.652, 6.021], [4.046, 6.756, 9.572], [9.346, 2.083, 5.996], [3.34, 6.514, 8.112], [2.411, 8.58, 6.086], [6.914, 4.845, 7.28], [4.176, 7.366, 15.413], [8.411, 7.38, 7.819], [0.695, 9.488, 9.726], [9.246, 10.036, 11.282], [1.418, 2.537, 10.267], [0.404, 7.352, 8.215], [8.251, 6.157, 5.496], [1.647, 2.975, 7.294], [6.047, 0.08, 5.93], [2.407, 2.055, 14.864], [5.942, 1.275, 8.266], [6.153, 1.765, 9.787], [10.173, 9.781, 5.671], [5.338, 9.514, 9.729], [8.738, 3.546, 5.512], [3.029, 2.087, 13.368], [0.667, 8.96, 8.236], [5.235, 3.398, 12.286], [1.154, 9.595, 12.332], [7.173, 10.174, 12.808], [9.338, 6.71, 15.763], [1.36, 4.12, 22.524], [8.357, 4.114, 22.53], [-0.392, -0.021, 22.233], [-0.386, 6.704, 23.626], [7.126, 2.165, 15.502], [5.066, 1.513, 20.033], [6.612, 5.229, 22.246], [0.376, 7.284, 16.884], [6.612, -0.02, 22.24], [4.863, 5.56, 24.057], [-0.407, 2.7, 22.042], [3.11, 1.451, 23.625], [5.259, 7.103, 18.963], [1.358, 0.311, 24.043], [1.388, 3.821, 20.353], [4.857, 2.748, 24.01], [3.875, 5.086, 17.352], [1.369, 8.004, 23.989], [3.128, 7.953, 22.037], [-0.395, 1.452, 23.625], [2.21, 8.082, 18.046], [3.118, 6.706, 23.625], [8.054, 6.624, 19.853], [8.364, 8.001, 24.003], [0.36, 6.064, 18.855], [1.364, 5.564, 24.049], [1.352, 2.75, 23.992], [4.864, 9.366, 22.521], [9.844, 7.315, 20.009], [8.36, 0.306, 24.05], [3.113, -0.02, 22.231], [4.868, 8.002, 24.0], [6.491, 2.954, 19.866], [5.218, 0.075, 18.483], [4.863, 4.115, 22.533], [5.974, 0.79, 14.821], [2.893, 1.858, 20.046], [4.576, 9.611, 13.241], [6.796, 8.147, 19.884], [4.855, 0.305, 24.048], [4.866, 9.167, 20.34], [1.232, 8.91, 20.393], [6.608, 1.452, 23.632], [3.019, 6.024, 19.616], [8.359, 9.365, 22.523], [3.138, 3.013, 18.507], [8.367, 5.558, 24.054], [3.118, 2.701, 22.044], [9.901, 8.424, 18.338], [3.116, 5.228, 22.24], [2.291, 9.876, 17.023], [3.141, 0.123, 18.902], [6.038, 4.137, 18.306], [5.79, 1.747, 17.422], [8.351, 2.749, 24.008], [6.606, 2.699, 22.047], [1.362, 9.37, 22.517], [8.582, 9.163, 20.428], [-0.39, 5.226, 22.24], [3.074, 8.087, 19.796], [0.954, 1.232, 20.149], [-0.301, -0.188, 19.276], [8.315, 3.78, 20.39], [0.646, 0.246, 17.639], [6.759, 9.368, 18.342], [1.851, 4.728, 18.38], [5.031, 4.223, 20.482], [-0.392, 7.951, 22.04], [6.616, 6.706, 23.632], [-0.433, 2.837, 19.901], [6.618, 7.95, 22.042], [4.431, 9.486, 16.995], [0.86, 2.56, 15.053], [2.579, 9.087, 13.766], [4.756, 5.414, 18.97], [5.567, 8.028, 16.246], [2.978, 4.603, 12.916], [4.742, 3.31, 16.968], [2.577, 0.52, 15.35], [7.188, 5.374, 13.813], [8.883, 1.324, 19.365], [0.201, 3.346, 17.984], [1.442, 5.569, 16.521], [3.131, 5.539, 15.1], [6.481, 8.792, 14.934], [8.721, 4.354, 11.78], [1.354, 8.572, 15.721], [10.008, 2.819, 16.297], [7.131, 3.975, 12.644], [6.64, 6.516, 16.542], [7.872, 5.7, 15.505], [8.617, 4.001, 15.969], [5.818, 3.742, 15.656], [7.663, 2.668, 13.664]]}, "notes_on_the_results": {"known_limit": "Where our DFT code holds a lanthanide's 4f shell in the core, it uses pslibrary's PAW files with an added f projector. That projector was set by agreement with VASP, so a repeat in VASP isn't wholly independent. "}, "run_times": ["melt and quench of 2 cells with the learned potential PET-MAD, 64 runs (167 atoms): 2,082 to 5,155 s each on 4 vCPUs (AMD EPYC, Intel Xeon).", "r²SCAN relaxation in our DFT code, 128 runs (167 atoms): 120 to 1,335 s each on 16 vCPUs (AMD EPYC, Intel Xeon).", "HSE06 single point in our DFT code, 4 runs (167 atoms): 457 to 1,070 s each on 16 vCPUs (AMD EPYC, Intel Xeon)."]}